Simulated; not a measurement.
{"formula": "CrMnIrGa", "space_group": "F-43m", "property": "optical response and colour of a metal", "method": {"name": "r²SCAN", "program": "dft", "known_error": "In our tests on 21 metals, its reflectance near 633 nm missed the measured one by 4 percentage points in the median, but by 19 to 28 in copper, TiN and AuAl₂, and in an earlier test by 38 in VN."}, "notes": ["The spectrum is that of independent particles, without local fields or spin–orbit coupling. The free electrons' damping isn't calculated, but taken as 0.1 eV. The transitions between bands are smeared by 0.1 eV, and their lifetimes, which would smooth peaks and dips, are left out.", "A reflectance is a flat surface's at normal incidence, and the colour is that of its mirror reflection in daylight. They and ε are means over polarisations. The film is free-standing and has that mean ε, and the sunlight is AM1.5G. The sphere is far smaller than the wavelength, and a value for a range is a mean over photon energy. The dip is the lowest clear local minimum from 390 to 750 nm, and its place is only rough.", "These are the figures of the magnetic order that is given, and can change much with that order. The plasma energy and colour can be far off if the moments are false.", "The lowest plasmon is taken as the first energy at which ε₁ rises through zero with an ε₂ under 2, or under 5 if that zero is sharp. The strongest peak of energy loss can lie far higher. Over 8 eV ε₁ often grazes zero, so the plasmon can be many eV wide, and another zero could have counted. Its energy hasn't been tested against measurement.", "The remaining notes are on the crystal's structure and ground state.", "r²SCAN can give a metal moments that are too large, or that the real one lacks, and can choose the wrong order."], "values": {"unscreened_plasma_energy_of_free_electrons_eV": 4.09, "lowest_plasmon_eV": 16.15, "interband_onset_eV": null, "reflectance_percent": {"450 nm": 42, "550 nm": 50, "633 nm": 53, "650 nm": 52}, "permittivity_at_633_nm": {"ε1": 7.8, "ε2": 24}, "dip_in_reflectance": {"wavelength_nm": 480, "reflectance_percent": 40}, "interband_ε2": {"0.5 eV": 17, "0.75 eV": 16, "1 eV": 15, "1.25 eV": 14, "1.5 eV": 17, "2 eV": 23, "3 eV": 15, "5 eV": 10}, "colour_CIELAB": {"L*": 76, "a*": 1, "b*": 9, "C*": 9}, "sunlight_absorbed_by_an_opaque_piece_percent": 51, "daylight_through_a_10_nm_film_percent": 24, "absorption_of_a_small_sphere_in_water_um2_per_um3": {"400 to 700 nm": 11, "700 to 1350 nm": 4.7}, "mean_interband_ε2_from_800_to_2500_nm": 15}, "structure": {"cell": {"a": 6.043}, "sites": [["Cr", "4a", 0, 0, 0], ["Mn", "4c", 0.25, 0.25, 0.25], ["Ir", "4b", 0.5, 0.5, 0.5], ["Ga", "4d", 0.75, 0.75, 0.75]], "relaxed_in": "r²SCAN", "starting_structure": "a calculated one from the Open Quantum Materials Database"}, "ground_state": {"method": "r²SCAN", "program": "dft", "energy_above_hull_meV_per_atom": 0, "magnetic_order": "ferrimagnetic"}, "notes_on_the_results": {"notes": ["The mean ε₁ first rises through zero at 0.85 eV, but with an ε₂ of 19 that is too damped to count as a plasmon. The lowest zero that is sharp, or has little loss, is the plasmon at 16.15 eV.", "Up to 8 eV, the mean ε₂ of the transitions between bands has local peaks of 24 at 1.9 eV, 22 at 3.5 eV and 7.3 at 7.0 eV. It is already over 1 at 0.3 eV, the lowest energy that is looked at, so no onset is given. A clear window, in which it stays under 1 just above the plasmon, is looked for only where the plasmon lies under 5 eV.", "Between 0.5 and 5 eV, a small sphere of it in water absorbs with its most prominent peak at 2.49 eV, where its cross-section for each volume is 15 μm² per μm³ and ε is 3.9 + 13i. By 5 eV that cross-section has risen further, to 54. The sphere's plasmon needs ε₁ near −3.5 and a small ε₂."]}, "run_times": {"this_property": ["r²SCAN single point with independent-particle optics (4 atoms, 16×16×16 k-mesh, 64 bands, k·p interpolation between the k-points, spin-polarised): 99 s on 4 vCPUs (AMD EPYC)."]}}